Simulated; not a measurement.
{"material": "amorphous Hf₅₄Si₄₆ oxide", "family": "amorphous high-κ oxides", "design": {"base": "Hf", "second": "Si", "second_percent": 46, "third": null, "third_percent": 0, "fourth": null, "fourth_percent": 0, "nitrogen": 0}, "nominal_atomic_percent": {"Hf": 18.0, "O": 66.67, "Si": 15.33}, "method": "One cell of this glass, which learned potentials quenched from the melt and DFT then relaxed. One cell's values scatter about the glass's. Springs kept the hot anions from pairing. So fast a quench leaves more disorder than a real glass has, and the composition may really crystallise or unmix. VASP then calculated the cells in r²SCAN+rVV10 at one k-point, without spin. A cell counts as relaxed if no force is over 0.15 eV/Å. A learned potential proposes how the ions follow a strain or a field, and directions in which it slides are pinned. That can leave one cell's modulus a fifth too high. The moduli are Voigt's averages, an upper bound. Neighbours are counted within 1.32 times the cation's usual distance to its three nearest anions, and their means are over the cations. The mean bond length averages each kind of bond's median. The formation energy is from the elements' crystals and molecules, whose runs had their own cutoff and k-meshes, with no correction. The electrons' responses are plain r²SCAN's. The spectrum is of independent electrons on a finer mesh, with the empty bands raised by HSE06's shift. Tauc's line is fitted where α is 30,000 to 200,000 per cm, and no gap is given where it ends well below the cells' lowest transitions. The index is at 633 nm, from ε∞ in a finite field, with that spectrum's dispersion.", "check_against_measurements": {"summary": "Against measurements on dense films and bulk glasses of oxides and oxynitrides, this method's mean error, and its root-mean-square error in a change, were: density 1% low and 5% (45 cases); Young's modulus 18% low and 21% (29 cases); index 1% high and 3% (34 cases); dielectric constant κ 3% low and 37% (76 cases); Tauc gap 13% low and 23% (31 cases, and 1 with no value). Over amorphous materials of all sorts, they were 1% high and 2% for 50 bond lengths, and 1% high and 13% for 53 coordination numbers. No formation energy or thermal conductivity was compared.", "properties": {"density": {"bar": "met", "least_change_taken_as_resolved": "12%"}, "Young's modulus": {"bar": "missed, with an error in a change of 21% (23% among films), against a bar of 11% and 64% for predicting no change", "least_change_taken_as_resolved": "26%"}, "refractive index": {"bar": "missed, with an error in a change of 4.1% among films, against a bar of 3.5% and 19% for predicting no change", "least_change_taken_as_resolved": "7%"}, "dielectric constant κ": {"bar": "missed, with an error in a change of 37% (45% among films), against a bar of 15% and 90% for predicting no change", "least_change_taken_as_resolved": "57%"}, "Tauc gap": {"bar": "missed, with an error in a change of 23%, against a bar of 9% and 39% for predicting no change", "least_change_taken_as_resolved": "26%"}, "mean bond length": {"bar": "missed, with an error in a change of 2.7% among films, against a bar of 2% and 22% for predicting no change", "least_change_taken_as_resolved": "4%"}, "mean coordination number": {"bar": "missed, with an error in a change of 13% (15% among films), against a bar of 10% and 69% for predicting no change", "least_change_taken_as_resolved": "17%"}}}, "atoms_in_the_cell": {"Hf": 18, "O": 68, "Si": 16}, "density_g_per_cm3": 6.038, "youngs_modulus_gpa": 116.789, "mean_coordination": 5.294, "mean_bond_length_angstrom": 1.938, "formation_energy_ev_per_atom": -3.341, "bulk_modulus_gpa": 84.329, "shear_modulus_gpa": 46.009, "failures": [], "structure_from_the_learned_potential": {"cubic_cell_side_angstrom": 10.974, "positions_angstrom": {"Hf": [[9.93, 7.843, 6.317], [1.647, 9.804, 0.292], [6.233, 9.602, 6.607], [1.954, 10.89, 3.237], [1.095, 2.65, 8.138], [4.237, 0.946, 7.618], [3.036, 5.384, 3.394], [9.773, 8.782, 2.614], [3.566, 4.934, 9.786], [6.926, 6.469, 7.137], [9.465, 7.143, 10.509], [4.02, 8.249, 8.734], [4.293, 8.196, 1.114], [2.47, 5.949, 6.697], [6.33, 4.28, 1.75], [10.824, 4.788, 5.13], [6.081, 7.932, 3.806], [10.067, 1.841, 5.596]], "O": [[2.944, 9.414, 2.011], [0.563, 0.43, 4.784], [0.175, 2.951, 9.809], [10.122, 8.52, 4.514], [6.062, 9.025, 1.793], [4.973, 1.25, 9.921], [8.217, 10.326, 2.427], [7.926, 5.52, 1.259], [3.316, 9.061, 10.421], [2.929, 6.533, 8.693], [7.425, 4.964, 3.569], [7.722, 6.567, 9.45], [3.325, 6.496, 0.31], [0.857, 7.714, 0.034], [8.73, 5.888, 5.987], [10.797, 3.566, 1.376], [4.712, 4.509, 2.709], [7.062, 9.664, 4.637], [4.603, 7.093, 2.761], [5.628, 5.168, 0.055], [0.374, 0.989, 7.126], [0.175, 9.552, 6.982], [8.026, 8.265, 6.85], [1.477, 5.052, 10.85], [7.03, 10.922, 7.768], [8.794, 0.695, 4.561], [0.392, 6.419, 6.452], [10.009, 5.281, 10.36], [10.056, 8.188, 8.793], [8.953, 3.514, 5.112], [6.309, 0.943, 3.47], [1.846, 4.798, 5.022], [6.707, 4.408, 6.216], [6.805, 10.922, 0.202], [4.666, 8.972, 5.058], [6.451, 2.508, 0.842], [4.938, 2.829, 7.451], [5.055, 2.838, 4.831], [0.034, 3.498, 6.692], [9.871, 7.038, 1.612], [9.885, 5.592, 3.576], [4.61, 10.033, 7.997], [2.151, 3.814, 2.57], [3.648, 0.813, 3.728], [8.806, 1.802, 7.165], [6.267, 6.795, 5.329], [7.982, 7.502, 3.109], [5.31, 0.486, 5.851], [3.473, 3.2, 10.765], [5.679, 7.922, 7.623], [2.91, 8.133, 6.957], [1.097, 1.392, 2.304], [5.51, 5.579, 8.644], [2.864, 7.015, 4.814], [2.407, 4.21, 8.143], [0.08, 3.015, 4.01], [0.764, 10.18, 9.555], [2.69, 0.588, 0.364], [7.602, 1.755, 9.525], [2.704, 1.52, 8.915], [0.377, 9.801, 1.976], [8.497, 8.826, 0.464], [5.473, 7.68, 10.325], [4.204, 5.049, 6.113], [2.669, 0.417, 6.569], [1.727, 6.464, 2.279], [2.001, 9.574, 5.009], [9.353, 10.772, 8.816]], "Si": [[5.012, 1.255, 4.441], [1.707, 6.489, 0.688], [8.708, 6.088, 2.576], [7.582, 0.018, 3.846], [6.472, 1.436, 10.629], [1.202, 10.788, 6.178], [3.405, 1.648, 10.404], [3.157, 8.485, 5.386], [0.815, 2.95, 2.557], [8.236, 0.871, 8.297], [6.211, 6.253, 9.968], [0.059, 4.153, 10.868], [5.149, 3.761, 6.172], [10.561, 9.746, 8.586], [7.909, 4.693, 5.102], [7.346, 9.745, 1.1]]}}, "structure_relaxed_by_dft": {"cubic_cell_side_angstrom": 10.932, "positions_angstrom": {"Hf": [[9.913, 7.8, 6.364], [1.611, 9.792, 0.303], [6.172, 9.551, 6.567], [1.937, 10.87, 3.229], [1.233, 2.517, 8.004], [4.338, 0.959, 7.659], [3.015, 5.365, 3.368], [9.767, 8.718, 2.657], [3.563, 4.891, 9.749], [6.927, 6.464, 7.173], [9.494, 7.097, 10.459], [3.988, 8.177, 8.722], [4.251, 8.151, 1.134], [2.454, 5.891, 6.69], [6.314, 4.255, 1.767], [10.812, 4.751, 5.111], [6.079, 7.874, 3.786], [9.988, 1.83, 5.563]], "O": [[2.911, 9.355, 2.043], [0.57, 0.456, 4.775], [0.284, 2.902, 9.659], [10.129, 8.493, 4.554], [6.034, 8.976, 1.782], [5.013, 1.24, 9.932], [8.199, 10.237, 2.399], [7.909, 5.506, 1.224], [3.253, 9.004, 10.395], [2.863, 6.484, 8.699], [7.387, 4.98, 3.555], [7.701, 6.539, 9.395], [3.311, 6.452, 0.307], [0.813, 7.657, 10.909], [8.726, 5.914, 5.997], [10.713, 3.502, 1.278], [4.687, 4.456, 2.709], [7.034, 9.628, 4.621], [4.591, 7.029, 2.761], [5.609, 5.136, 0.075], [0.212, 0.923, 7.137], [0.265, 9.504, 6.984], [7.993, 8.3, 6.845], [1.471, 5.003, 10.779], [6.688, 0.091, 7.826], [8.781, 0.695, 4.455], [0.402, 6.355, 6.448], [9.967, 5.216, 10.228], [10.034, 8.152, 8.708], [8.917, 3.54, 5.114], [6.273, 0.93, 3.435], [1.874, 4.742, 4.997], [6.708, 4.435, 6.225], [6.848, 10.853, 0.179], [4.681, 8.876, 5.066], [6.493, 2.475, 0.899], [4.958, 2.863, 7.448], [5.085, 2.848, 4.822], [0.092, 3.413, 6.624], [9.882, 6.989, 1.607], [9.844, 5.563, 3.572], [4.393, 9.931, 7.852], [2.083, 3.841, 2.502], [3.616, 0.879, 3.668], [8.609, 1.749, 7.028], [6.316, 6.789, 5.331], [7.982, 7.482, 3.078], [5.214, 0.465, 5.8], [3.507, 3.188, 10.787], [5.666, 7.906, 7.623], [2.913, 7.999, 6.933], [1.065, 1.377, 2.255], [5.458, 5.586, 8.634], [2.767, 7.022, 4.741], [2.468, 4.157, 8.068], [0.038, 3.003, 3.949], [0.598, 10.237, 9.609], [2.741, 0.555, 0.446], [7.631, 1.787, 9.51], [2.778, 1.469, 8.97], [0.384, 9.752, 1.997], [8.465, 8.719, 0.424], [5.461, 7.662, 10.318], [4.22, 5.08, 6.054], [2.562, 0.794, 6.628], [1.711, 6.476, 2.25], [2.126, 9.677, 5.115], [9.132, 10.627, 8.618]], "Si": [[4.979, 1.276, 4.405], [1.684, 6.443, 0.657], [8.699, 6.06, 2.54], [7.55, 0.005, 3.791], [6.52, 1.428, 10.626], [1.222, 10.824, 6.19], [3.45, 1.631, 10.451], [3.152, 8.434, 5.386], [0.767, 2.939, 2.494], [8.07, 0.873, 8.219], [6.201, 6.234, 9.965], [0.067, 4.083, 10.727], [5.159, 3.784, 6.152], [10.473, 9.747, 8.522], [7.893, 4.737, 5.095], [7.337, 9.651, 1.072]]}}, "run_times": ["melt and quench on the learned potential PET-MAD-S 1.6 (with VASP's single points, to correct its pressure), 4 runs (99 atoms): 6,362 to 6,954 s each on 4 vCPUs (AMD EPYC).", "r²SCAN+rVV10 relaxation in VASP, 6 runs (99 to 102 atoms): 349 to 802 s each on 16 vCPUs (AMD EPYC, Intel Xeon).", "r²SCAN response to a field in VASP, 4 runs (99 to 102 atoms): 686 to 1,959 s each on 16 vCPUs (AMD EPYC, Intel Xeon).", "r²SCAN+rVV10 force constants in VASP, 4 runs (99 to 102 atoms): 441 to 911 s each on 16 vCPUs (AMD EPYC, Intel Xeon).", "r²SCAN+rVV10 elastic constants in VASP, 6 runs (99 to 102 atoms): 809 to 1,372 s each on 16 vCPUs (AMD EPYC, Intel Xeon).", "HSE06 levels in VASP, 4 runs (99 to 102 atoms): 198 to 257 s each on 16 vCPUs (AMD EPYC, Intel Xeon).", "r²SCAN optical spectrum in VASP, 4 runs (99 to 102 atoms): 440 to 832 s each on 16 vCPUs (AMD EPYC, Intel Xeon).", "melt and quench on the learned potential PET-MAD-S 1.6, 2 runs (102 atoms): 4,410 to 4,995 s each on 4 vCPUs (AMD EPYC, Intel Xeon)."]}